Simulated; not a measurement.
{"formula": "Sc2Ir3Ga", "space_group": "P6_3/mmc", "property": "plasma frequency and Fermi velocity", "method": {"name": "r²SCAN", "program": "The DFT code and BoltzTraP2 26.3.1", "known_error": "In our tests on 28 metals, its plasma frequencies missed the measured ones by 13% in the median and were mostly too high, most of all in the magnets Fe and FeSn, at 1.7 and 2.6 times the measured."}, "notes": ["BoltzTraP2 interpolated the bands from 95 irreducible k-points. The sums over the Fermi surface are at 300 K, without spin–orbit coupling. The plasma frequency is Drude's, unscreened. All electrons are taken to have one mean free path λ, which isn't calculated. Correlations that make electrons heavier are left out."], "caution": "The crystal's structure or ground state is in some doubt; see the notes after the results.", "structure": {"cell": {"a": 5.406, "c": 7.76}, "sites": [["Sc", "4f", "1/3", "2/3", 0.0604], ["Ir", "6h", 0.8286, 0.6572, 0.25], ["Ga", "2a", 0, 0, 0]], "relaxed_in": "r²SCAN", "starting_structure": "a calculated one from the Open Quantum Materials Database"}, "values": {"plasma_frequency_eV": 2.81, "rms_fermi_velocity_1e5_m_per_s": 3.4, "resistivity_times_mean_free_path_1e-16_ohm_m2": 23.7, "lowest_plasma_frequency_eV": 2.68, "highest_plasma_frequency_eV": 3.06, "resistivity_times_mean_free_path_along_best_axis_1e-16_ohm_m2": 22.8, "resistivity_times_mean_free_path_along_worst_axis_1e-16_ohm_m2": 24.1}, "ground_state": {"method": "r²SCAN", "program": "dft", "energy_above_hull_meV_per_atom": 48, "magnetic_order": "none"}, "notes_on_the_results": {"notes": ["The plasma frequency is 2.68 eV in the ab plane and 3.06 along c, with a root mean square of 2.81. On their own k-mesh, these sums have 0.43 states per eV and atom at the Fermi level.", "The resistivity times λ is 24.1 × 10⁻¹⁶ Ω m² in the ab plane and 22.8 along c, with a harmonic mean of 23.7.", "The remaining notes are on the crystal's structure and ground state.", "Another structure of this formula, one built by analogy with a form of Sc₂Rh₃Ga, in space group P-3m1, lies 36 meV per atom below the crystal."]}, "run_times": {"this_property": ["r²SCAN single point with band energies (12 atoms, 320 k-points, bands at 48 k-points): 35 s on 4 vCPUs (Intel Xeon).", "r²SCAN single point with band energies, 2 runs (12 atoms, 320 k-points): 12 s (bands at 95 k-points) and 48 s (bands at 320 k-points) on 16 vCPUs (Intel Xeon).", "BoltzTraP2, band interpolation and Boltzmann transport, 2 runs (12 atoms): 4 s (10 bands, 48 irreducible k-points) and 4 s (8 bands, 95 irreducible k-points) on 4 vCPUs.", "Together these used 19 vCPU-minutes."]}}